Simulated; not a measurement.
{"formula": "C13H17NO3SSe2", "space_group": "P-1", "property": "spin–orbit splittings at the band edges", "method": {"name": "r²SCAN with spin–orbit coupling", "program": "dft", "known_error": "In our tests on 11 semiconductors with no atom heavier than tellurium, r²SCAN's split-off energies were typically 5% under the measured ones (in Carrier and Wei, arXiv:cond-mat/0403409), while its gaps are usually too narrow, and its spin splittings have had only one test against measurement (Sakano et al., arXiv:1205.3005)."}, "notes": ["The bands, and so the gap, were made self-consistent with spin–orbit coupling, with no atom moved.", "The crystal has an inversion, which with time reversal keeps every level twofold, so no band's spins are split.", "Coordinates of k are in the reciprocal axes of the conventional cell."], "caution": "The crystal's structure or ground state is in some doubt; see the notes after the results.", "structure": {"cell": {"a": 6.242, "b": 10.452, "c": 11.464, "alpha": 99.47, "beta": 97.97, "gamma": 97.19}, "sites": [["C", "2i", 0.0072, 0.407, 0.3557], ["C", "2i", 0.0281, 0.2298, 0.9671], ["C", "2i", 0.0364, 0.2355, 0.4734], ["C", "2i", 0.0797, 0.7849, 0.1635], ["C", "2i", 0.134, 0.8099, 0.9527], ["C", "2i", 0.1313, 0.3434, 0.4307], ["C", "2i", 0.1892, 0.8046, 0.558], ["C", "2i", 0.2166, 0.6374, 0.6773], ["C", "2i", 0.1761, 0.1635, 0.5484], ["C", "2i", 0.2681, 0.7062, 0.1724], ["C", "2i", 0.3163, 0.7422, 0.6337], ["C", "2i", 0.3416, 0.7464, 0.9685], ["C", "2i", 0.4372, 0.7572, 0.1011], ["H", "2i", 0.0413, 0.2439, 0.7819], ["H", "2i", 0.0538, 0.7859, 0.8592], ["H", "2i", 0.0831, 0.4898, 0.3225], ["H", "2i", 0.0778, 0.0952, 0.5894], ["H", "2i", 0.1582, 0.1681, 0.9725], ["H", "2i", 0.1814, 0.9163, 0.9738], ["H", "2i", 0.1785, 0.5471, 0.9294], ["H", "2i", 0.2053, 0.6028, 0.1344], ["H", "2i", 0.266, 0.8865, 0.5237], ["H", "2i", 0.2209, 0.3745, 0.0787], ["H", "2i", 0.273, 0.1063, 0.4929], ["H", "2i", 0.3056, 0.3775, 0.4564], ["H", "2i", 0.2898, 0.2313, 0.6189], ["H", "2i", 0.3417, 0.7114, 0.2654], ["H", "2i", 0.4912, 0.7739, 0.659], ["H", "2i", 0.4641, 0.7962, 0.9249], ["H", "2i", 0.4205, 0.2934, 0.8904], ["O", "2i", 0.1216, 0.3654, 0.003], ["O", "2i", 0.3002, 0.4225, 0.7486], ["O", "2i", 0.4035, 0.3848, 0.2153], ["N", "2i", 0.3076, 0.6065, 0.9118], ["Se", "2i", 0.1983, 0.9706, 0.233], ["Se", "2i", 0.4536, 0.0574, 0.8233], ["S", "2i", 0.3687, 0.5621, 0.78]], "relaxed_in": "r²SCAN+rVV10", "starting_structure": "a measured one from the Crystallography Open Database"}, "values": {"r²SCAN_gap_without_the_coupling_eV": 1.84, "r²SCAN_gap_with_the_coupling_eV": 1.84, "valence_top_at": "near k = (0.08, −0.42, 0.33)", "conduction_bottom_at": "zone-boundary point k = (0.5, 0, −0.5)", "valence_spin_splitting_meV": 0, "valence_spin_splitting_coefficient_α_eV_Å": 0, "conduction_spin_splitting_meV": 0, "conduction_spin_splitting_coefficient_α_eV_Å": 0}, "ground_state": {"method": "r²SCAN+rVV10", "program": "dft", "energy_above_hull_meV_per_atom": 180, "magnetic_order": "none"}, "notes_on_the_results": {"notes": ["Without the coupling, neither edge is a threefold level that lies clear of the other bands, so no split-off energy is given.", "The remaining notes are on the crystal's structure and ground state.", "Its volume ends 6% smaller than in the measured structure from which it began. The calculation leaves out thermal and zero-point expansion.", "In our tests on crystals of molecules, so narrow a gap in r²SCAN+rVV10 was typically 25 to 40% narrower than HSE06's, which may itself be too narrow."]}, "run_times": {"this_property": ["r²SCAN single point, 2 runs (74 atoms): 18 s (16 k-points) and 38 s (72 k-points) on 16 vCPUs (Intel Xeon).", "r²SCAN single point with band energies, 2 runs (74 atoms, 16 k-points): 54 s (bands at 39 k-points) and 1.7 min (bands at 68 k-points) on 16 vCPUs (Intel Xeon).", "r²SCAN+SOC single point with band energies (74 atoms, 16 k-points, with a search for the band edges over many further k-points): 3.4 min on 16 vCPUs (Intel Xeon).", "Together these used 1.9 vCPU-hours."]}}